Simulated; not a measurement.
{"step": "Al(C2H5)2* → Al(C2H5)* + C2H5*", "face": "η₂-CuAl(001)", "about": "Part of a network of reactions for the thermal atomic layer deposition of CuAl on itself. The slab was cut from the crystal at rev-vdW-DF2's lattice (a = 12.064, b = 4.085, c = 6.914 Å), and is 11.3 Å thick, with its lowest 70% of atoms held and Al and Cu outermost. That cell is monoclinic, with β = 124.9°. In rev-vdW-DF2 it had the lowest surface energy of 43 endings of 6 low-index faces that aren't polar, each in its smallest cell, at chemical potentials midway between those of the film's equilibria with its two neighbouring solids. In rev-vdW-DF2's tests of this slab with Cl, CO and an adatom, a finer k-mesh than the energies' moved an energy of adsorption by up to 0.02 eV (1.6%), a wider cell (where the site was the same) by 0.01 eV (1.1%), and more held layers by 0.05 eV (3.6%), where the percentages are of those energies' mean size. The film is taken to be this form of the crystal, though it may grow in another, or be amorphous.", "method": "Plane-wave PAW DFT in our DFT code. rev-vdW-DF2 made the structures and vibrations, from starts that learned potentials proposed, and r²SCAN+rVV10, optB88-vdW and RPBE are single points on those structures. optB88-vdW is close kin to rev-vdW-DF2, so their agreement shows little, and RPBE has no dispersion, so it binds large fragments too weakly. A star marks what is adsorbed. Each fragment is alone in its cell on a clean face, where a film that grows is crowded and rough. Energies are electronic, with no zero-point energy unless they say so. The slab is Al60Cu55, with its lowest 80 atoms held, in a cell of 1.23 nm² by 30 Å, with a dipole correction. Its k-mesh is 2×2 shifted for structures and 3×3 shifted for energies, which are extrapolated from a Gaussian smearing of 0.2 eV. Each energy had a search for lower electronic states. rev-vdW-DF2's also tested for a magnet, and the other methods have spin only where it found one. Wavenumbers are with the slab held still, so by the reduced mass the stretch of a bond to one of its atoms is too low, by up to about half where that atom is much the lighter. Reactants and products are each at their lowest found, and apart, from runs that aren't among those timed here. Atoms count as bonded within 1.22 times the sum of their covalent radii plus 0.1 Å, and hollows of different stacking aren't told apart.", "search": "The learned potential PET-MAD began 18 scans and 40 guesses with the bonds half made, and refined the lowest, which it also tried at 24 other places. Another learned potential climbed from 32 copies of the lowest tops. DFT tried 4 of the lowest paths, and a lower one may exist. Moves between sites and conformers are taken to be faster than the step. One calculator jumped between all these structures, which is the likely cause of any warning on its trajectory's energy.", "known_errors": ["Against 15 barriers of small molecules on Ru, Rh, Ir and NiAl, derived from measurements (three are those of functionals that match molecular beams, one of them RPBE), the mean absolute error was 0.41 eV (46% of the mean size) in rev-vdW-DF2, 0.50 (55%) in r²SCAN+rVV10, 0.35 (39%) in optB88-vdW and 0.16 (18%) in RPBE. On average rev-vdW-DF2 put the 7 from the gas 0.56 eV (77%) too low, the 5 splittings on the surface 0.29 eV (31%) too low and the 3 recombinations 0.28 eV (22%) too high. In rev-vdW-DF2, 29 differences between them of over 0.2 eV (0.87 on average) were 58% off, and 86% had the right sign. So rev-vdW-DF2 missed our pass mark (0.2 eV and 25%, with differences under 50% off and 85% right in sign). RPBE met it. Trends between faces are barely tested. No measured case had a halogen, a precursor or a large ligand, or was on Mo or a silicide.", "In all 26 whole reactions that were checked against tabulated enthalpies (of metal halides, carbonyls and RuO₄), all four methods put the way from the gaseous precursor to the film too far uphill, by a mean 1.6 to 1.9 eV a molecule (47% to 57% of the mean size). Their spread doesn't show this error, and how it's shared among the steps is unknown.", "A random 162 steps were searched again on PET-MAD alone, about three times as hard and from another seed. In rev-vdW-DF2 its top was over 0.1 eV lower (about 14% of a typical barrier) in 24, and that much higher in 11. Only 10 of the lower ones were converged saddles that lead to the products, and those were at most 0.5 eV lower.", "As a test of the program alone, VASP made r²SCAN+rVV10 single points on the same structures for 1099 steps of smaller fragments without spin. Its barriers differed from our DFT code's by a mean 0.004 eV (0.6% of their mean size), and by at most 0.03."], "outcome": "The top is a saddle that was converged on DFT's forces, with a negative curvature along its mode. DFT relaxations from its two sides gave the structures before and after it. Those could stop at 0.05 eV/Å, so either may be a shelf and no true minimum.", "top_above_the_reactants_eV": {"rev-vdW-DF2": 0.32, "r²SCAN+rVV10": 0.45, "optB88-vdW": 0.26, "RPBE": 0.31, "range": "0.19 eV, 57% of their mean size (0.19 eV without RPBE)"}, "reaction_energy_eV": {"rev-vdW-DF2": -0.25, "r²SCAN+rVV10": -0.01, "optB88-vdW": -0.35, "RPBE": -0.43, "range": "0.42 eV, 162% of their mean size (0.34 eV without RPBE)", "signs": "too near zero to tell"}, "rates": {"about": "By transition-state theory, at kT/h over the highest in free energy of the top and the two sides, with no tunnelling, diffusion or count of equivalent paths. Where two fragments meet, a constant is per site, and is to be multiplied by both coverages. The adsorbate's atoms vibrate harmonically on a rigid slab, with imaginary modes and those under 50 cm⁻¹ raised to that, which understates the entropy of what is loosely bound.", "°C": [200, 300, 400], "forward": {"rev-vdW-DF2_zero_point_change_to_the_top_eV": -0.02, "rev-vdW-DF2_prefactor_over_the_top_at_300_°C_per_s": "6.8e+12", "log10_rate_constant_per_s": {"rev-vdW-DF2": [9.6, 10.2, 10.6], "r²SCAN+rVV10": [8.3, 9.1, 9.6], "optB88-vdW": [10.2, 10.7, 11.0], "RPBE": [9.7, 10.3, 10.7], "range": [1.9, 1.6, 1.4], "range_without_RPBE": [1.9, 1.6, 1.4]}}, "backward": {"rev-vdW-DF2_zero_point_change_to_the_top_eV": 0.0, "rev-vdW-DF2_prefactor_over_the_top_at_300_°C_per_s": "1.5e+12", "log10_rate_constant_per_s": {"rev-vdW-DF2": [6.1, 7.2, 7.9], "r²SCAN+rVV10": [7.4, 8.2, 8.8], "optB88-vdW": [5.7, 6.8, 7.6], "RPBE": [4.4, 5.7, 6.7], "range": [3.0, 2.5, 2.1], "range_without_RPBE": [1.7, 1.4, 1.2]}}}, "in_rev-vdW-DF2": {"apart": {"Al(C2H5)2*": "Al to 3 Al and 2 Cu; C to 1 Al", "Al(C2H5)*": "Al to 3 Al and 1 Cu", "C2H5*": "C to 1 Al"}, "along_the_path": {"before": {"eV_against_the_top_on_the_structures_mesh": -0.21, "parting_Al1–C2_Å": 2.3, "bonded": "Al to 3 Al and 2 Cu; C to 1 Al"}, "top": {"eV_against_the_top_on_the_structures_mesh": 0.0, "parting_Al1–C2_Å": 3.46, "bonded": "Al to 2 Al and 1 Cu; C to 1 Al"}, "after": {"eV_against_the_top_on_the_structures_mesh": -0.35, "parting_Al1–C2_Å": 4.45, "bonded": "Al to 3 Al and 2 Cu; C to 1 Al"}}, "at_the_top": {"bonds_to_the_slab_Å": {"Al1–Al(s)": [2.49, 2.59], "Al1–Cu(s)": [2.81], "C2–Al(s)": [2.02]}, "own_bonds_Å": {"C2–C5": 1.53, "Al1–C9": 2.0, "C9–C12": 1.53}, "bader_charge_e": "not given, as its basins were doubtful", "work_function_eV": {"clean": 4.09, "with_it": 4.09}, "d_band_centre_of_the_bonded_atoms_when_clean_eV": -3.73, "largest_move_of_a_slab_atom_Å": 0.39, "wavenumbers_cm-1": "40i 42 57 62 85 89 135 146 198 223 224 240 278 431 556 567 577 875 892 916 925 986 991 1135 1141 1198 1207 1340 1362 1382 1392 1424 1439 1440 1448 2866 2892 2914 2916 2922 2936 2953 2956 2973 2985", "structure_Å": "Al1 0.00 0.00 1.47; C2 2.24 -2.50 2.32; H3 2.31 -3.54 2.71; H4 1.34 -2.07 2.81; C5 3.48 -1.71 2.72; H6 3.64 -1.69 3.81; H7 3.41 -0.66 2.38; H8 4.39 -2.15 2.27; C9 -0.60 0.05 3.38; H10 -1.03 1.05 3.54; H11 0.32 0.01 3.99; C12 -1.59 -1.05 3.80; H13 -1.18 -2.06 3.61; H14 -1.83 -0.98 4.87; H15 -2.53 -0.97 3.23; Cu(s) 0.48 -1.15 -1.04; Al(s) 1.78 0.92 0.00; Al(s) -1.87 -0.89 -0.09; Al(s) 1.88 -2.79 0.36"}}, "run_times": ["a search for a fragment's poses with the learned potential PET-MAD (130 atoms): 1,194 s on 16 vCPUs (AMD EPYC).", "a search for a step's saddles with the learned potential PET-MAD (130 atoms): 1,244 s on 16 vCPUs (Intel Xeon).", "rev-vdW-DF2 search for a saddle and its ends in our DFT code, with the learned potential PET-MAD choosing the steps, 2 runs (130 atoms): 632 to 3,877 s each on 16 vCPUs (AMD EPYC, Intel Xeon).", "rev-vdW-DF2 relaxation of a slab in our DFT code (115 atoms): 109 s on 16 vCPUs (Intel Xeon).", "rev-vdW-DF2 single point on a slab in our DFT code, with a search for lower electronic states, 3 runs (115 to 130 atoms): 36 to 521 s each on 16 vCPUs (AMD EPYC).", "r²SCAN+rVV10 single point on a slab in our DFT code, with a search for lower electronic states, 2 runs (115 to 130 atoms): 228 to 241 s each on 16 vCPUs (AMD EPYC).", "optB88-vdW single point on a slab in our DFT code, with a search for lower electronic states, 2 runs (115 to 130 atoms): 135 to 271 s each on 16 vCPUs (Intel Xeon).", "RPBE single point on a slab in our DFT code, with a search for lower electronic states, 2 runs (115 to 130 atoms): 67 to 85 s each on 16 vCPUs (AMD EPYC, Intel Xeon).", "searches for saddles and their ends with a learned potential, and not DFT (130 atoms): 40 s on one shared H100.", "rev-vdW-DF2 force constants of an adsorbate by finite differences in our DFT code, 3 runs (130 atoms): 872 to 2,176 s each on 16 vCPUs (AMD EPYC, Intel Xeon)."]}